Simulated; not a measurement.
{"formula": "TiCoSn", "space_group": "P-4m2", "property": "relaxed structure and ground state", "method": {"name": "r²SCANh", "program": "dft", "in_general": "The crystal is relaxed with density functional theory in a plane-wave PAW code, using r²SCANh, a hybrid of r²SCAN with a tenth of exact exchange, with spin. DFT starts from a learned potential's guess (PET-MAD or PET-OMat) where that lies near the starting structure, and from the starting structure too where the guess goes far. A few collinear magnetic orders are tried wherever a moment survives, and the relaxation keeps the starting symmetry unless such an order lowers it. All this is at 0 K, for perfectly ordered crystals, without zero-point energy, spin–orbit coupling, a Hubbard U or long-range dispersion forces. Here r²SCAN relaxes each crystal first and searches its magnetic orders. r²SCANh then relaxes it again on a coarser k-mesh, and its energy is corrected to the usual mesh by the change that r²SCAN shows between the two. That leaves an error of about 2 meV per atom in an insulator, and up to 20 in a metal. Where both functionals give a crystal no moments and a gap of over 0.15 eV, and r²SCAN shows that the coarser mesh displaces its structure, that is corrected in the same way.", "caveats": ["In a magnetic alloy or element, r²SCANh has several states of the d orbitals, and one of lower symmetry may lie below this one. In our tests in HSE06 one did in four of eight such metals, by 0.04 to 0.21 eV per atom.", "The hcp Co that was compared keeps the crystal's symmetry. In our tests in HSE06, a state of its d orbitals with lower symmetry lay up to 0.11 eV per atom below that, though still above fcc Co."]}, "notes": ["In a magnetic alloy or element, r²SCANh has several states of the d orbitals, and one of lower symmetry may lie below this one. In our tests in HSE06 one did in four of eight such metals, by 0.04 to 0.21 eV per atom.", "r²SCANh began from r²SCAN's result, and ran on a coarser k-mesh. Its energy is corrected to the usual mesh by the change that r²SCAN shows between the two, which in a metal leaves it uncertain by 5 to 20 meV per atom.", "The hcp Co that was compared keeps the crystal's symmetry. In our tests in HSE06, a state of its d orbitals with lower symmetry lay up to 0.11 eV per atom below that, though still above fcc Co."], "values": {"volume_Å3_per_atom": 17.65, "density_g_per_cm3": 7.07, "band_gap_eV": 0.0, "magnetic_order": "ferrimagnetic", "net_spin_moment_μB_per_formula_unit": 0.86, "largest_atomic_spin_moment_μB": 1.74}, "structure": {"cell": {"a": 4.204, "c": 5.99}, "sites": [["Ti", "2g", 0, 0.5, 0.2308], ["Co", "1a", 0, 0, 0], ["Co", "1c", 0.5, 0.5, 0.5], ["Sn", "2g", 0, 0.5, 0.7448]], "relaxed_in": "r²SCANh", "starting_structure": "a calculated one from the Materials Project", "before_relaxation": {"space_group": "F-43m", "cell": {"a": 5.951}, "sites": [["Ti", "4a", 0, 0, 0], ["Co", "4c", 0.25, 0.25, 0.25], ["Sn", "4b", 0.5, 0.5, 0.5]]}}, "notes_on_the_results": {"notes": ["Relaxed TiCoSn: space group P-4m2, 6 atoms in the primitive cell, 17.65 Å³ per atom, 7.07 g/cm³", "The crystal began in space group F-43m with 3 atoms in the primitive cell, and lost some of that symmetry.", "Neighbours: Ti has 4 Co (2 at 2.52 and 2 at 2.65 Å) and 6 Sn (1 at 2.91, 4 at 2.98 and 1 at 3.08 Å). Co1 has 4 Ti at 2.52 Å and 4 Sn at 2.60 Å. Co2 has 4 Sn at 2.56 Å and 4 Ti at 2.65 Å. Sn has 4 Co (2 at 2.56 and 2 at 2.60 Å) and 6 Ti (1 at 2.91, 4 at 2.98 and 1 at 3.08 Å).", "Formation energy: −0.267 eV per atom, from hcp Ti (space group P6_3/mmc), ferromagnetic fcc Co (space group Fm-3m; r²SCANh puts this form 136 meV per atom lower than hcp Co) and grey Sn (space group Fd-3m).", "Magnetism: undecided, since the runs disagree on how the lowest states rank. One has opposed spins and no net moment, and the results here are for another, which is ferrimagnetic, with a net moment of 0.86 μB per formula unit (μ₀M = 0.188 T). That doubt is from r²SCAN's search. Spins are parallel out to 4.20 Å, and opposed in all of the Co1–Co2 pairs at 4.22 Å and in none of the Co1–Co1 pairs at 5.95 Å. The moments within atomic spheres, whose radii are about 0.4 of each atom's shortest bond and so grow with it, are Ti 0.36, Co2 1.74, Co1 −1.13 μB. This order is the lowest that a search in r²SCAN found from five collinear starts. In r²SCAN itself, the best order with opposed spins lies 29 meV per Co below parallel spins.", "r²SCAN had relaxed the crystal to 17.42 Å³ per atom.", "Band gap (r²SCANh): none, so it is a metal."]}, "run_times": {"this_calculation": ["The learned potential PET-OMat, first guess at the structure, which DFT may not use (3 atoms): 9 s on 4 vCPUs (AMD EPYC).", "r²SCAN single point, 11 runs: from 5 s (3 atoms, 432 k-points, spin-polarised) to 48 s (12 atoms, 216 k-points, spin-polarised, light settings) on 4 vCPUs (Intel Xeon), summing to 3.5 min.", "r²SCAN single point (6 atoms, 2,048 k-points, spin-polarised): 58 s on 16 vCPUs (Intel Xeon).", "r²SCAN relaxation (3 atoms, 9×9×9 k-mesh, spin-polarised, 4 steps): 16 s on 4 vCPUs (Intel Xeon).", "r²SCAN relaxation, 2 runs (spin-polarised): 9 s (3 atoms, 16×16×16 k-mesh, 4 steps) and 56 s (6 atoms, 2,048 k-points, 6 steps) on 16 vCPUs.", "r²SCAN single point (6 atoms, 432 k-points, spin-polarised, light settings): 91 s on 4 vCPUs (Intel Xeon).", "r²SCANh single point, 6 runs (spin-polarised): from 42 s (3 atoms, 432 k-points) to 4.4 min (6 atoms, 216 k-points) on 16 vCPUs (Intel Xeon), summing to 12 min.", "r²SCANh relaxation, 2 runs (spin-polarised): 2.2 min (3 atoms, 432 k-points, 4 steps) and 16 min (6 atoms, 216 k-points, 8 steps) on 16 vCPUs (AMD EPYC).", "Together these used 9.0 vCPU-hours."]}}